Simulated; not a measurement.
{"formula": "SrY2S4", "space_group": "Cmcm", "property": "point defect", "of": {"defect": "Zr on Y's site"}, "method": {"name": "HSE06 supercell at one k-point, with the atoms held where r²SCAN+rVV10 left them after a search in PBEsol, and corrected for its size", "program": "VASP 6.6.1, with our DFT code for the band gap and the permittivities, and pydefect 0.10.1 for the correction"}, "notes": ["Charges from +1 to −1 were calculated, in a supercell of 70 atoms whose images lie 11.8 Å apart. There, at one mean-value k-point, away from Γ, VASP relaxed ten defect structures with PBEsol, and then, with r²SCAN+rVV10, the best at each charge that the defect held. A relaxation stops, often at its first step in the second functional, once it is predicted to gain under 4 meV more in the first or 8 meV in the second, and that gain is counted. One that runs out of steps may have up to 50 meV left. The size correction (after Kumagai and Oba) uses a static permittivity of 14 to 34 by axis.", "Only the nearest neighbours are listed, so longer bonds may be left out.", "The remaining notes are on the crystal's structure and ground state.", "The gap in r²SCAN+rVV10 is typically 20 to 30% too narrow, by our tests."], "caution": "Some of these results are doubtful; see the notes after them.", "values": {"host_band_gap_eV": 2.24, "stable_charges": [1, 0], "further_charges_may_be_stable": true, "transition_levels": [{"charges": "+1/0", "above_valence_band_eV": null, "below_conduction_band_eV": null}]}, "structure": {"cell": {"a": 3.956, "b": 12.995, "c": 13.351}, "sites": [["Sr", "4c", 0, 0.1124, 0.25], ["Y", "8f", 0, 0.3657, 0.0692], ["S", "4a", 0, 0, 0], ["S", "4c", 0, 0.4491, 0.25], ["S", "8f", 0, 0.2701, 0.615]], "relaxed_in": "r²SCAN+rVV10", "starting_structure": "a calculated one from the Alexandria database"}, "ground_state": {"method": "r²SCAN+rVV10", "program": "our DFT code", "energy_above_hull_meV_per_atom": 15, "magnetic_order": "none"}, "notes_on_the_results": {"notes": ["VASP then ran HSE06 on three of the defect's structures and on the perfect cell, with the atoms held. Those are the states that were stable in r²SCAN or might become so, with any other spin that lay lowest in PBEsol but that neither of the two could hold, and the hybrid hasn't tested any other charge. The valence-band top is the perfect cell's highest level, moved by r²SCAN's step from its k-point to the true top, and the gap of 2.2 eV is HSE06's by our DFT code.", "As the Fermi level rises through the gap, the defect's charge goes from +1 to 0. (+1/0) isn't settled: at a charge of 0, the study in r²SCAN, with self-interaction taken out, traps its electron, and the hybrid binds it less than that study does, and by under 0.6 eV if at all, on a structure from that study. It isn't known whether the defect can turn negative.", "Counting from the valence-band top, the study from r²SCAN+rVV10's energies, in the same gap, has (+1/0) at 1.86 eV. That study's energy at a charge of 0 isn't plain r²SCAN's, whose self-interaction tends to spread a carrier. The trapped electron's energy is taken from its orbital, as calculated in the same structure without that carrier.", "At a charge of +1, it has 6 S at 2.49 to 2.70 Å, where Y had 6 S at 2.65 to 2.79 Å.", "With self-interaction taken out, the study in r²SCAN traps an electron 0.38 eV from the conduction-band bottom, at a charge of 0. Methods can differ by half an eV or more on such a carrier, even on one structure.", "Where Zr has a partly filled d or f shell, its levels are less sure, since its structures and spins come from semilocal functionals, and a hybrid too can misplace such a shell. At a charge of −1 the extra electrons spread widely from each of the search's usual starting structures that settled in PBEsol, whose conduction band lies too low. So four distorted starting structures were relaxed again at a k-point where that band lies 0.47 eV higher. None gave a settled structure with those electrons localised in the gap. A DX centre isn't ruled out.", "These further numbers aren't settled. A state at a charge of 0 isn't counted, since a carrier is bound less than in r²SCAN with its self-interaction taken out. If it is counted, then by HSE06's own states, at +1 and 0, (+1/0) lies 0.17 eV below the conduction-band bottom.", "No starting structure put a second electron into the first one's distortion, so a state with two may lie lower than any here, which would deepen its level or add one.", "The remaining notes are on the crystal's structure and ground state.", "The crystal lies 15 meV per atom above another structure of this formula, one from the Materials Project in space group Pnma."], "on_the_method": {"known_error": "Twenty donors' levels were 0.13 eV from measured ones on average, but the eight deeper than 0.1 eV were 0.3 off and the worst 1.2."}}, "run_times": {"this_property": ["Our DFT code, r²SCAN single point, 2 runs (14 atoms): 8 s (24 k-points) and 19 s (180 k-points) on 4 vCPUs (AMD EPYC).", "Our DFT code, r²SCAN single point with band energies (14 atoms, 24 k-points, bands at 82 k-points): 12 s on 16 vCPUs (AMD EPYC).", "Our DFT code, r²SCAN single point with band energies, 3 runs (14 atoms): from 11 s (24 k-points, bands at 10 k-points) to 17 s (96 k-points, bands at 4 k-points) on 4 vCPUs (AMD EPYC), summing to 42 s.", "Our DFT code, HSE06 single point with band energies (14 atoms, 24 k-points, bands at 1 k-point): 65 s on 16 vCPUs (AMD EPYC).", "Our DFT code, r²SCAN DFPT Γ-point phonons, permittivity and Born charges with their ground state (14 atoms, 48 k-points, further k-points of its own for the field's response): 69 s on 16 vCPUs (AMD EPYC).", "Our DFT code, r²SCAN DFPT Γ-point phonons with their ground state (14 atoms, 192 k-points): 68 s on 16 vCPUs (AMD EPYC).", "pydefect, finite-size charge corrections, 17 runs: 2 to 4 s each on 4 vCPUs, summing to 45 s.", "Its runs, timed or not, include those on the perfect crystal, and the semilocal search for the defect's structures."]}}